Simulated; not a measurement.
{"formula": "NaBr", "space_group": "Fm-3m", "property": "the band gap in LAK, TASK, mTASK or HLE17, semilocal stand-ins for a hybrid", "method": {"name": "a meta-GGA made for gaps, starting from the crystal as relaxed in r²SCAN+rVV10", "program": "VASP 6.6.1", "settings": {"functional": "HLE17"}, "run_in": "HLE17", "in_general": "Each meta-GGA is self-consistent on the ground state's structure and magnetic order, without spin–orbit coupling. In our tests against measured gaps, mean errors for s–p semiconductors and wide-gap insulators were: TASK +0.1 and −0.5 eV, mTASK +0.4 and +0.5, LAK −0.2 and −2.4, HLE17 −0.3 and −1.7, and r²SCAN −0.6 and −2.5. All were low for oxides with empty d shells, and TASK averaged −0.7 in oxides and fluorides. VASP gives the levels, and our own scripts find the band edges. Any check in GPAW calls Libxc through a wrapper of our own for LAK and HLE17, and makes some of its PAW files afresh.", "caveats": ["HLE17's authors scaled its exchange and correlation empirically, partly to match semiconductors' measured band gaps, and this crystal may have been among those used."]}, "structure": {"cell": {"a": 5.897}, "sites": [["Na", "4a", 0, 0, 0], ["Br", "4b", 0.5, 0.5, 0.5]], "relaxed_in": "r²SCAN+rVV10", "starting_structure": "a measured one from the Crystallography Open Database"}, "values": {"band_gap_in_HLE17_in_eV": 5.73, "excess_of_the_least_direct_gap_over_the_band_gap_in_HLE17_in_eV": 0}, "notes_on_the_results": {"notes": ["Band gap in HLE17, by VASP, on the structure that r²SCAN+rVV10 gave: 5.73 eV, direct, at Γ.", "Band gap in r²SCAN+rVV10 itself, by our DFT code in the ground state: 4.99 eV, direct, at Γ."]}, "run_times": {"this_calculation": ["VASP, HLE17 ground state and band-edge search (2 atoms, 6×6×6 k-mesh): 34 s on 16 vCPUs (AMD EPYC)."]}}